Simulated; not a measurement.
{"formula": "Rb5ZnO2Te", "space_group": "P4/mmm", "property": "relaxed structure and formation energy", "method": {"name": "r²SCAN+rVV10", "program": "dft"}, "notes": ["A learned potential took the relaxation's first steps, and DFT finished it. No distortion of lower symmetry was looked for, except any that an order of spins or orbitals brings, so the crystal may be unstable against one.", "The values with spin–orbit coupling rest on a further run, with no atom moved and the spins started along c. All the others leave it out.", "The hull is built from a list of measured and predicted phases of these elements, in the same method. Most of those were relaxed by a learned potential and then loosely by DFT, which in a few left the potential's cell as it was.", "The states at the Fermi level are averaged over about 0.1 eV.", "A label such as Rb1 counts that element's sites, in the structure's order.", "The formation energy is relative to bcc Rb, hcp Zn, O₂ molecules and trigonal Te.", "Our list of phases has no other structure of this formula, so none was compared.", "r²SCAN+rVV10 can give a metal moments that are too large, or that the real one lacks, and can choose the wrong order."], "caution": "Some of these results are doubtful; see the notes after them.", "values": {"formation_energy_eV_per_atom": -1.211, "energy_above_hull_meV_per_atom": 14, "cohesive_energy_eV_per_atom": 2.77, "band_gap_eV": 0.0, "states_at_fermi_level_per_eV_per_atom": 0.1, "unenhanced_sommerfeld_coefficient_mJ_per_K2_per_mol_of_atoms": 0.23, "density_g_per_cm3": 3.62, "volume_Å3_per_atom": 33.27, "magnetic_order": "ferromagnetic", "kind_of_order_is_decided_in_this_method": false, "net_moment_μB_per_formula_unit": 0.84, "formation_energy_with_spin_orbit_eV_per_atom": -1.21, "band_gap_with_spin_orbit_eV": 0.0, "states_at_fermi_level_with_spin_orbit_per_eV_per_atom": 0.1, "dimensions_of_bonding": 3, "is_polar": false, "nearest_neighbours_Å": {"Zn–O": 1.77, "Rb–O": 2.85, "Rb–Te": 3.78}, "neighbours": {"Rb1": "2 O at 2.94 Å (180° apart), 8 Rb at 3.78 Å and 4 Te at 3.99 Å [RbO₂Te₄ octahedron]", "Rb2": "2 O at 2.85 Å (163° apart), 2 Zn at 3.57 Å, 2 Rb at 3.78 Å and 2 Te at 3.78 Å", "Zn": "2 O at 1.77 Å (180° apart)", "O": "1 Zn at 1.77 Å and 5 Rb (4 at 2.85 and 1 at 2.94 Å) [OZnRb₅ octahedron, angles 82 to 98°]", "Te": "12 Rb (8 at 3.78 and 4 at 3.99 Å) [TeRb₁₂ cuboctahedron]"}, "lowest_mixture_of_other_formulas": [{"formula": "Rb6OTe2", "space_group": "P-3m1", "share_of_atoms": 0.5, "formation_energy_eV_per_atom": -1.215, "structure_is_from": "Alexandria"}, {"formula": "Rb4ZnO3", "space_group": "P-1", "share_of_atoms": 0.411, "formation_energy_eV_per_atom": -1.379, "structure_is_from": "our own calculations"}, {"formula": "RbZn13", "space_group": "Fm-3c", "share_of_atoms": 0.058, "formation_energy_eV_per_atom": -0.081, "structure_is_from": "the Materials Project"}, {"formula": "Rb2ZnO2", "space_group": "Ibam", "share_of_atoms": 0.031, "formation_energy_eV_per_atom": -1.474, "structure_is_by_analogy": true}], "energy_above_that_mixture_meV_per_atom": 14}, "structure": {"cell": {"a": 5.64, "c": 9.414}, "sites": [["Rb", "1a", 0, 0, 0], ["Rb", "4i", 0, 0.5, 0.2679], ["Zn", "1b", 0, 0, 0.5], ["O", "2g", 0, 0, 0.312], ["Te", "1c", 0.5, 0.5, 0]], "relaxed_in": "r²SCAN+rVV10", "before_relaxation": {"source": "a calculated one from the Alexandria database", "space_group": "P4/mmm", "cell": {"a": 5.784, "c": 9.644}, "sites": [["Rb", "1a", 0, 0, 0], ["Rb", "4i", 0, 0.5, 0.2678], ["Zn", "1b", 0, 0, 0.5], ["O", "2g", 0, 0, 0.3125], ["Te", "1c", 0.5, 0.5, 0]]}}, "notes_on_the_results": {"notes": ["The Rb₂ZnO₂ in the mixture lies 5 meV per atom below a measured form, which is in space group P2_1/c (COD 1528175).", "The magnetic order is undecided, since no order with opposed spins was tried.", "It has no gap, as the valence and conduction bands overlap, by at least 0.67 eV.", "With spin–orbit coupling it has no gap, as the valence and conduction bands, of both spins together, overlap by at least 0.67 eV. Without it there is none, as they overlap by at least 0.67 eV. The two overlaps come from different k-points, so a change in them needn't all be the coupling's."], "on_the_method": {"known_error": "On compounds with a large volume per atom in our tests, it missed measured formation enthalpies by 0.06 eV per atom and volumes by 1.7% on average. Its competing phases and elements may have used any of our builds. Put on one zero, their energies agreed within 0.13 meV per atom in nine of ten, but about one magnetic run in fifty ended in another state."}}, "run_times": {"relaxation_and_ground_state": ["The learned potential PET-MAD, first guess at the structure, which DFT may not use (9 atoms): 12 s on 4 vCPUs (AMD EPYC).", "r²SCAN+rVV10 single point, 5 runs (9 atoms): from 12 s (128 k-points, light settings) to 18 s (128 k-points, spin-polarised, light settings) on 4 vCPUs, summing to 75 s.", "r²SCAN+rVV10 single point (9 atoms, 294 k-points, spin-polarised): 11 s on 16 vCPUs (Intel Xeon).", "r²SCAN+rVV10 relaxation, 2 runs (9 atoms, 128 k-points): 11 s (4 steps) and 12 s (spin-polarised, 5 steps) on 16 vCPUs (Intel Xeon).", "r²SCAN+rVV10 single point with band energies, 4 runs (9 atoms, 294 k-points, spin-polarised): from 11 s (bands at 12 k-points) to 37 s (bands at 6 k-points) on 16 vCPUs (Intel Xeon), summing to 1.8 min.", "r²SCAN+rVV10 single point with density of states (9 atoms, 75 k-points, 600-point k-mesh for the density of states, spin-polarised): 14 s on 16 vCPUs (Intel Xeon).", "r²SCAN+rVV10+SOC single point with density of states (9 atoms, 75 k-points, 600-point k-mesh for the density of states): 24 s on 16 vCPUs (Intel Xeon).", "r²SCAN+rVV10+SOC single point with band energies (9 atoms, 75 k-points, bands at 17 k-points): 10 s on 16 vCPUs (Intel Xeon).", "Together these used 56 vCPU-minutes."]}}